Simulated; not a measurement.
{"formula": "Cu2O(SO4)", "space_group": "C2/m", "property": "relaxed structure and ground state", "method": {"name": "revPBE+D3", "program": "dft", "in_general": "The crystal is relaxed with density functional theory in a plane-wave PAW code, using revPBE+D3, with spin. That is revPBE, a GGA functional, with the D3(BJ) correction for dispersion forces. DFT starts from a learned potential's guess (PET-MAD or PET-OMat) where that lies near the starting structure, and from the starting structure too where the guess goes far. A few collinear magnetic orders are tried wherever a moment survives, and the relaxation keeps the starting symmetry unless such an order lowers it. All this is at 0 K, for perfectly ordered crystals, without zero-point energy, spin–orbit coupling or a Hubbard U."}, "caution": "Some of these results are doubtful; see the notes after them.", "values": {"volume_Å3_per_atom": 12.1, "density_g_per_cm3": 4.1, "formation_energy_eV_per_atom": -0.764, "band_gap_eV": 0.37, "least_direct_gap_eV": 0.45, "magnetic_order": "antiferromagnetic", "net_spin_moment_μB_per_formula_unit": 0.0, "largest_atomic_spin_moment_μB": 0.52}, "structure": {"cell": {"a": 9.382, "b": 6.352, "c": 7.662, "beta": 122.04}, "sites": [["Cu", "4e", 0.25, 0.25, 0], ["Cu", "4i", 0.0763, 0, 0.2226], ["S", "4i", 0.4076, 0, 0.6827], ["O", "4i", 0.1485, 0, 0.0186], ["O", "4i", 0.3036, 0, 0.4544], ["O", "4i", 0.3083, 0, 0.7797], ["O", "8j", 0.0198, 0.3063, 0.744]], "relaxed_in": "revPBE+D3", "starting_structure": "a measured one from the Crystallography Open Database", "before_relaxation": {"space_group": "C2/m", "cell": {"a": 9.37, "b": 6.319, "c": 7.639, "beta": 122.34}, "sites": [["Cu", "4e", 0.25, 0.25, 0], ["Cu", "4i", 0.0721, 0, 0.2182], ["S", "4i", 0.3976, 0, 0.6843], ["O", "4i", 0.1514, 0, 0.0217], ["O", "4i", 0.2947, 0, 0.4593], ["O", "4i", 0.2962, 0, 0.7768], ["O", "8j", 0.0084, 0.3094, 0.7502]]}}, "measured": ["Measured at an unlisted temperature: a = 9.370 Å, b = 6.319 Å, c = 7.639 Å and β = 122.34° (Effenberger, Monatshefte für Chemie - Chemical Monthly, 1985; COD 9009694). The relaxed volume is 1.3% larger. In the measured cell, the relaxed fractional coordinates put every atom within 0.14 Å of its measured place."], "notes_on_the_results": {"notes": ["Relaxed Cu₂O(SO₄): space group C2/m, 16 atoms in the primitive cell, 12.10 Å³ per atom, 4.10 g/cm³", "Neighbours: Cu1 has 6 O (2 at 1.90, 2 at 2.04 and 2 at 2.58 Å) [CuO₆ octahedron, uneven bonds, angles 80 to 100°]. Cu2 has 5 O at 1.92 to 2.21 Å [distorted CuO₅ trigonal bipyramid]. S has 4 O (1 at 1.47, 1 at 1.48 and 2 at 1.52 Å). O1 has 4 Cu (2 at 1.90, 1 at 1.93 and 1 at 2.01 Å). O2 has 1 S at 1.48 Å and 1 Cu at 1.92 Å (S–O–Cu 143°). O3 has 1 S at 1.47 Å and 2 Cu at 2.58 Å. O4 has 1 S at 1.52 Å and 2 Cu at 2.04 and 2.21 Å. The shortest Cu–Cu distance is 2.92 Å.", "Formation energy: −0.764 eV per atom, from fcc Cu (space group Fm-3m), orthorhombic S₈ (space group Fddd) and O₂ molecules.", "Magnetism: antiferromagnetic, with no net moment. Spins are parallel out to 2.92 Å, and opposed in half of the Cu1–Cu2 pairs at 3.04 Å and in all of the Cu1–Cu1 pairs at 3.18 Å. The spins form (010) layers 1.6 Å apart, two up and two down. The moments within atomic spheres, whose radii are about 0.4 of each atom's shortest bond and so grow with it, are Cu1 ±0.46, Cu2 ±0.52, O1 ±0.22, O4 ±0.03 μB.", "This is the lowest state found from 15 collinear starts. On the structure relaxed from parallel spins, rougher runs with fewer k-points give the states these energies in meV per Cu, by the share of pairs that are opposed: none of Cu2–Cu2 at 2.92 Å, half of Cu1–Cu2 at 3.04 Å, none of Cu1–Cu1 at 4.71 Å and none of Cu2–Cu2 at 4.90 Å, −8.4; this order (none of Cu2–Cu2 at 2.92 Å, half of Cu1–Cu2 at 3.04 Å, none of Cu1–Cu1 at 4.71 Å and all of Cu2–Cu2 at 4.90 Å), −8.2; all of Cu2–Cu2 at 2.92 Å, half of Cu1–Cu2 at 3.04 Å, all of Cu1–Cu1 at 4.71 Å and none of Cu2–Cu2 at 4.90 Å, −2.6; none of Cu2–Cu2 at 2.92 Å, all of Cu1–Cu2 at 3.04 Å, none of Cu1–Cu1 at 4.71 Å and none of Cu2–Cu2 at 4.90 Å, 0. With each relaxed and with the full k-points, this state lies 11.5 meV per Cu below the state that parallel spins led to. The order that is lowest in the list has no final run to set against this one, so the pattern of the opposed spins is in doubt. Some spins of a parallel start turned over by themselves, so there is no relaxed parallel state to compare with. The list leaves out further states, from −1.7 up. In the list, the state at 0 is a metal.", "This order shifts atoms by up to 0.03 Å, which is averaged out in the structure above. Before that averaging, Cu1 has 6 O (4 at 1.89 to 2.05 and 2 at 2.56 to 2.60 Å).", "Band gap (revPBE+D3): 0.37 eV, indirect. The least direct gap is 0.45 eV. That is in the zone of the magnetic cell, which is twice as large as the crystal's primitive cell and folds its bands."], "on_the_method": {"caveats": ["The order that is lowest in the list has no final run to set against this one, so the pattern of the opposed spins is in doubt."]}}, "run_times": {"this_calculation": ["revPBE+D3 single point (16 atoms, 48 k-points, spin-polarised): 32 s on 4 vCPUs (Intel Xeon).", "revPBE+D3 relaxation, 3 runs (spin-polarised): from 25 s (16 atoms, 192 k-points, 7 steps) to 59 s (32 atoms, 48 k-points, 6 steps) on 16 vCPUs, summing to 1.9 min.", "revPBE+D3 single point, 6 runs (16 atoms, light settings): from 9 s (100 k-points) to 23 s (100 k-points, spin-polarised) on 4 vCPUs (Intel Xeon), summing to 98 s.", "revPBE+D3 single point, 15 runs (spin-polarised): from 6 s (32 atoms, 48 k-points, light settings) to 43 s (32 atoms, 252 k-points) on 16 vCPUs, summing to 3.8 min.", "revPBE+D3 single point with band energies, 2 runs (32 atoms, 252 k-points, spin-polarised): 78 s (bands at 22 k-points) and 1.8 min (bands at 126 k-points) on 16 vCPUs (AMD EPYC).", "s-dftd3, D3 dispersion energies at several volumes (16 atoms): 1 s on 4 vCPUs (AMD EPYC).", "Together these used 2.5 vCPU-hours."]}}